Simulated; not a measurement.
{"formula": "Ba8GaGe2", "space_group": "C2/m", "property": "orbital make-up of the electronic states", "method": {"name": "r²SCAN, with Löwdin's projections of the states", "program": "our DFT code", "known_error": "In our tests on 61 crystals, our DFT code and VASP agreed within 0.05 eV on a centre and 1 point on a share nine times in ten, but another choice of orbitals often changes a share by 10 to 60% of itself, and typically moves a centre by 0.1 eV, or by 0.3 for an early metal's d and 0.7 for a metal's p."}, "notes": ["Our DFT code projects the states on free atoms' orbitals, made orthogonal by Löwdin's method, and our own script averages over energy, so counts and shares are approximate."], "caution": "The crystal's structure or ground state is in some doubt; see the notes after the results.", "values": {"filled_shells": null, "shares_at_the_fermi_level_percent": null}, "structure": {"cell": {"a": 21.204, "b": 5.736, "c": 7.958, "beta": 102.42}, "sites": [["Ba", "4i", 0.0916, 0, 0.4346], ["Ba", "4i", 0.1657, 0, 0.9545], ["Ba", "4i", 0.291, 0, 0.6766], ["Ba", "4i", 0.46, 0, 0.1948], ["Ga", "2a", 0, 0, 0], ["Ge", "4i", 0.3033, 0, 0.2732]], "relaxed_in": "r²SCAN", "starting_structure": "a calculated one from the Alexandria database"}, "ground_state": {"method": "r²SCAN", "program": "our DFT code", "energy_above_hull_meV_per_atom": 50, "magnetic_order": "antiferromagnetic"}, "notes_on_the_results": {"notes": ["A run for this analysis departs from the ground state's: a moment differs by 0.28 μB. So one of the two isn't converged, or they are in different states. For that reason its figures, which follow, don't count as the crystal's values. Filled states per atom, of the shells that this analysis covers, with their centre, and in brackets their mean energies around the 10% and the 90% mark: Ba 5p, 6.0 electrons at −14.54 eV (−14.96 to −14.12); Ga 4s, 1.7 electrons at −5.46 eV (−5.77 to −4.47); Ga 4p, 3.4 electrons at −0.85 eV (−3.18 to −0.25); Ge 4s, 1.8 electrons at −7.57 eV (−7.69 to −7.42); Ge 4p, 4.3 electrons at −1.42 eV (−2.17 to −0.79). Energies are from the Fermi level, and states are counted down to −17 eV. A shell may have gaps between its marks, and a little weight in a distant band can pull either one far out.", "A run for this analysis departs from the ground state's: a moment differs by 0.28 μB. So one of the two isn't converged, or they are in different states. For that reason its figures, which follow, don't count as the crystal's values. States at the Fermi level, per eV and per atom of each element: Ba 5d 0.278, Ga 4s 0.016, Ga 4p 0.296, Ge 4s 0.008 and Ge 4p 0.075. So the states there are 71% Ba 5d, 1% Ga 4s, 9% Ga 4p, 5% Ge 4p and 13% in other orbitals. The d shell of Ba is wide enough to take in part of its neighbours' states, so its share can be too high. All the states, of both spins, per eV and atom: 0.283 at the Fermi level. Below it they average 0.523 over 0.3 eV and 0.863 over 1.5 eV, and above it 0.531 and 1.178. Averaged over about 0.1 eV, the curve that gives those means has 0.487 at its own Fermi level, so the figures at the Fermi level depend much on how the states are smeared and sampled. Within 1.5 eV of the Fermi level, and averaged over about 0.1 eV, that density is highest (1.45) at +0.85 eV. It is lowest (0.46) at +0.10 eV.", "The remaining notes are on the crystal's structure and ground state.", "DFT often gives a metal weak moments that the real one lacks, so this one's may not be real."]}, "run_times": {"this_property": ["Our DFT code, r²SCAN single point with density of states, 6 runs (22 atoms, 432-point k-mesh for the density of states, spin-polarised): from 16 min (90 k-points) to 53 min (210 k-points) on 16 vCPUs (AMD EPYC), summing to 3.6 h.", "Our DFT code, r²SCAN single point with density of states, 2 runs (22 atoms, 90 k-points, 432-point k-mesh for the density of states, spin-polarised): 23 to 30 min each on 32 vCPUs (AMD EPYC).", "Together these used 86 vCPU-hours.", "Of these, the runs added for the analysis of the shells (methods run: r²SCAN) used 40 vCPU-hours.", "Of these, the runs added for the analysis of the Fermi level (methods run: r²SCAN) used 46 vCPU-hours.", "A calculation may also rest on runs that weren't added for it."]}}